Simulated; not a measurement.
{"formula": "Rb2(O2)F6", "space_group": "P1", "property": "relaxed structure and formation energy", "method": {"name": "r²SCAN", "program": "dft", "known_error": "On oxides and halides in our tests, it missed measured formation enthalpies by 0.07 eV per atom and volumes by 1% on average. Its competing phases and elements may have used any of our builds. Put on one zero, their energies agreed within 0.13 meV per atom in nine of ten, but about one magnetic run in fifty ended in another state."}, "notes": ["The hull is built from a list of measured and predicted phases of these elements, in the same method. Most of those were relaxed by a learned potential and then loosely by DFT, which in a few left the potential's cell as it was.", "A label such as Rb1 counts that element's sites, in the structure's order.", "The formation energy is relative to bcc Rb, O₂ molecules and F₂ molecules.", "Our list of phases has no other structure of this formula, so none was compared.", "DFT overbinds the F₃⁻ ion. In our test of the free ion, F⁻ and F₂ bind by 1.03 eV in CCSD(T), but by 1.76 in r²SCAN and 1.24 in HSE06. So a crystal that holds it can seem more stable than it is, by about that difference for each ion. In our tests on three salts of Br₃⁻ and I₃⁻, which are measured from the solid halogens, r²SCAN and HSE06 differed by under 0.1 eV, against 0.6 to 0.7 for those of F₃⁻.", "The gap of a halide in r²SCAN is typically 25 to 35% too narrow, by our tests."], "caution": "Some of these results are doubtful; see the notes after them.", "values": {"formation_energy_eV_per_atom": -1.228, "energy_above_hull_meV_per_atom": 27, "cohesive_energy_eV_per_atom": 2.47, "band_gap_eV": 1.87, "gap_is_direct": true, "least_direct_gap_eV": 1.87, "density_g_per_cm3": 2.9, "volume_Å3_per_atom": 18.15, "magnetic_order": "none", "dimensions_of_bonding": 3, "is_polar": true, "nearest_neighbours_Å": {"O–O": 1.16, "F–F": 1.63, "O–F": 1.68, "Rb–F": 2.79}, "neighbours": {"Rb1": "9 F at 2.81 to 3.15 Å [1 more F at 3.66 Å]", "Rb2": "10 F (8 at 2.79 to 3.05 and 2 at 3.51 to 3.57 Å) [1 more F at 3.82 Å]", "O1 and O2": "1 O at 1.16 Å and 1 F at 1.68 to 1.84 Å (O–O–F 105 to 110°)", "F1": "2 F at 1.63 and 1.81 Å (177° apart) and 3 Rb (1 at 2.79, 1 at 2.86 and 1 at 2.89 Å)", "F2": "1 F at 1.63 Å and 1 Rb at 2.81 Å", "F3": "1 O at 2.00 Å and 4 Rb at 2.87 to 3.15 Å", "F4": "1 O at 1.68 Å and 3 Rb (1 at 3.02, 1 at 3.05 and 1 at 3.51 Å)", "F5": "1 O at 1.84 Å and 3 Rb (1 at 2.83, 1 at 2.94 and 1 at 3.00 Å)", "F6": "1 F at 1.81 Å and 4 Rb at 2.79 to 2.94 Å"}, "shortest_distances_of_other_pairs_Å": {"Rb–O": 3.45}, "lowest_mixture_of_other_formulas": [{"formula": "RbF3", "space_group": "R-3m", "share_of_atoms": 0.8, "formation_energy_eV_per_atom": -1.562, "structure_is_from": "our own calculations"}, {"formula": "O2", "space_group": "C2/m", "share_of_atoms": 0.2, "formation_energy_eV_per_atom": -0.028, "structure_is_from": "the Materials Project"}], "energy_above_that_mixture_meV_per_atom": 27}, "structure": {"cell": {"a": 5.248, "b": 5.736, "c": 6.447, "alpha": 69.37, "beta": 89.7, "gamma": 87.97}, "sites": [["Rb", "1a", 0, 0, 0], ["Rb", "1a", 0.5001, 0.4174, 0.2389], ["O", "1a", 0.5581, 0.8075, 0.5992], ["O", "1a", 0.7231, 0.6569, 0.639], ["F", "1a", 0.0141, 0.2276, 0.3341], ["F", "1a", 0.0477, 0.9946, 0.5672], ["F", "1a", 0.5138, 0.9034, 0.272], ["F", "1a", 0.6054, 0.3709, 0.7162], ["F", "1a", 0.4992, 0.8604, 0.8616], ["F", "1a", 0.9934, 0.4797, 0.0686]], "relaxed_in": "r²SCAN", "before_relaxation": {"source": "a calculated one from the Open Quantum Materials Database", "space_group": "P1", "cell": {"a": 5.045, "b": 5.715, "c": 5.811, "alpha": 62.48, "beta": 87.16, "gamma": 85.18}, "sites": [["Rb", "1a", 0, 0, 0], ["Rb", "1a", 0.4688, 0.3664, 0.3302], ["O", "1a", 0.5484, 0.7772, 0.6186], ["O", "1a", 0.6941, 0.5794, 0.6996], ["F", "1a", 0.0017, 0.1252, 0.4116], ["F", "1a", 0.06, 0.8059, 0.6258], ["F", "1a", 0.4976, 0.877, 0.2662], ["F", "1a", 0.5049, 0.3118, 0.8456], ["F", "1a", 0.5067, 0.8621, 0.8852], ["F", "1a", 0.9664, 0.4603, 0.161]]}}, "notes_on_the_results": {"notes": ["DFT reaches this structure both by itself and after a learned potential has taken the relaxation's first steps. No distortion of lower symmetry was looked for, except any that an order of spins or orbitals brings, so the crystal may be unstable against one.", "The crystal's relaxation moved far from the starting structure.", "No moments survive from a start with parallel spins.", "The band gap is direct, at the zone-boundary point k = (0, 0, 0.5). Here k is in the reciprocal axes of the conventional cell."]}, "run_times": {"relaxation_and_ground_state": ["The learned potential PET-MAD, first guess at the structure, which DFT may not use (10 atoms): 11 s on 4 vCPUs (AMD EPYC).", "r²SCAN single point, 2 runs (10 atoms, spin-polarised): 62 s (60 k-points) and 62 s (64 k-points) on 4 vCPUs (Intel Xeon).", "r²SCAN single point (10 atoms, 240 k-points): 13 s on 16 vCPUs (Intel Xeon).", "r²SCAN relaxation, 4 runs (10 atoms): from 10 s (60 k-points, 2 steps) to 41 s (64 k-points, spin-polarised, 13 steps) on 16 vCPUs (Intel Xeon), summing to 99 s.", "r²SCAN single point with band energies (10 atoms, 60 k-points, bands at 190 k-points): 18 s on 16 vCPUs (Intel Xeon).", "r²SCAN single point with band energies (10 atoms, 60 k-points, bands at 61 k-points): 23 s on 4 vCPUs (Intel Xeon).", "Together these used 45 vCPU-minutes."]}}